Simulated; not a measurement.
{"material": "amorphous SiO₂/largely crystalline HfO₂ with an oxide layer of 75% Sm and 25% Ta", "family": "dipole layers between amorphous silica and largely crystalline hafnia", "design": {"dopant": "Sm", "codopant": "Ta", "share": 25}, "added_cations_1e14_per_cm2": {"Sm": 5.44, "Ta": 1.81}, "method": "Learned potentials made this structure. NEP89 quenched the two films, and PET-MAD relaxed them, and then, with every mass set to 25 u, melted the middle of the stack at 5000 K, held it at 3200 K for 4.5 ps, cooled it to 1400 K in 9 ps and then to 100 K, and relaxed it. r²SCAN in our DFT code at 500 eV (PAW, Γ point, dipole correction) then relaxed it for up to 12 steps, towards 0.12 eV/Å. Atoms tagged 0 stayed where the potentials put them, and those tagged 2 moved as one body. The undoped stacks' and crystalline oxides' values were calculated beforehand in our DFT code, with the same PAW files. A threshold shift is the vacuum step of a blank, which is the same stack with a layer of HfO₂, less this stack's. The learned potential is poor for open 4f shells, so it melted Y in place of Sm, and only the DFT relaxation tells the two apart. There Sm is trivalent, with its 4f electrons held in the core, so their levels are left out of the gap.", "check_against_measurements": "This method missed its check: for six elements, differences between mean shifts were 0.32 V off, where 0.25 was allowed and predicting no change gives 0.44. That supports a large change's direction, and not its size. The other quantities are unchecked. No measured shift was compared for Sm.", "limits": "There is no silicon channel, gate metal or fixed charge, and the layer was put at the interface by hand. The potentials have no explicit long-range electrostatics. PET-MAD's energies favour large dipoles more than r²SCAN's do, so it probably exaggerates differences between layers. The slab's free faces can set its gap. The melt's height is fixed by an assumed volume for each oxide, which the added thickness mostly repeats.", "note": "This is one small glass. Its step scatters from glass to glass by 0.6 to 1.2 V, depending on the layer, so only the mean of many is a prediction. A state's shares are as our DFT code divides it among the atoms, and another division would give other shares.", "caution": "Some of these results are doubtful; see the notes after them.", "zero_of_the_shifts": "The blank only adds HfO₂ to HfO₂, which should shift nothing, yet its vacuum step lies 0.26 ± 0.05 V from that of the stack with no layer, for an unknown cause. So the zero of these shifts is unsure by about that much, and those from the blank were mostly more negative than the measured ones.", "threshold_shift_of_all_cells_V": {"mean": -0.351, "standard_error": 0.07, "cells": 128, "mean_from_the_stack_with_no_layer": -0.087}, "r2SCAN": {"vacuum_step_hafnia_less_silica_eV": -0.711, "slab_gap_eV": 4.117, "highest_filled_state_shares": {"O": 0.95, "Si": 0.0, "Hf": 0.03, "Sm": 0.02, "Ta": 0.0}, "lowest_empty_state_shares": {"O": 0.44, "Si": 0.01, "Hf": 0.12, "Sm": 0.15, "Ta": 0.29}, "threshold_shift_V": -0.992, "largest_force_left_eV_per_angstrom": 0.104, "dopants": {"Sm": {"effective_coordination_number": 5.34, "oxygen_bond_angstrom": 2.331, "share_of_its_oxygens_on_Si": 0.2, "share_of_its_oxygens_on_Hf": 0.64}, "Ta": {"effective_coordination_number": 5.15, "oxygen_bond_angstrom": 1.946, "share_of_its_oxygens_on_Si": 0.09, "share_of_its_oxygens_on_Hf": 0.55}}, "Si_O_Si_bridges": 45, "oxygens_on_one_Si": 6, "O_O_bonds": 0}, "structure_from_the_learned_potentials": {"cell_angstrom": [10.5, 10.5, 29.0], "elements": "O O O O O Si Si Si Si O Si Si O O O O O O O O Si Si O O Si Si O O O O Si O O Si Si O O Si O O Si Si Si Si O Si O O O O O O Si Si O O O Si O O O O O Si O O O O O Si O O Hf O Hf Hf Hf Hf O O O O O O O O O O O Hf O O O O O O O O O O O O O O Hf Hf Hf O O O O O Hf Hf Hf O O O O O Hf Hf Hf Hf Hf Hf O Hf O Hf Hf O O O O O Hf Hf O O Hf O O O Sm O O Sm O Sm Sm O O Sm O O O Ta O O O Ta Sm O O O", "tags": "0110100111100100111001010110001111000011111110111000011100000000001110012211112111212112212221211212122112122121212112121221222211221111212221121111111111111111111111", "positions_angstrom": [[1.5, 6.109, 8.471], [9.994, 1.947, 12.001], [10.246, 9.884, 11.717], [9.453, 1.032, 5.144], [7.54, 4.264, 14.401], [4.208, 8.184, 6.149], [9.647, 2.476, 5.939], [9.227, 6.264, 13.162], [0.263, 8.41, 11.348], [3.42, 9.375, 10.081], [7.378, 3.689, 9.303], [3.072, 6.487, 8.337], [7.533, 4.379, 7.84], [9.589, 4.851, 12.32], [8.498, 3.562, 5.525], [2.8, 2.696, 7.463], [2.322, 1.763, 9.764], [1.034, 3.918, 10.684], [9.866, 7.439, 12.28], [9.347, 2.106, 7.502], [7.524, 4.675, 6.254], [10.01, 4.486, 10.721], [7.769, 8.031, 7.582], [3.767, 3.828, 10.814], [6.704, 9.218, 7.612], [0.125, 6.859, 8.826], [5.601, 5.87, 15.017], [3.265, 4.152, 5.378], [8.193, 6.123, 5.869], [9.105, 8.671, 5.342], [2.363, 2.959, 10.877], [5.971, 2.655, 11.87], [9.422, 0.623, 9.598], [6.561, 1.448, 10.962], [9.963, 10.041, 5.655], [0.976, 9.902, 5.136], [5.645, 8.907, 6.427], [2.952, 1.328, 8.327], [5.367, 0.33, 11.001], [5.633, 5.102, 12.489], [6.551, 5.422, 13.782], [3.297, 8.02, 11.007], [9.424, 0.691, 11.215], [5.309, 4.062, 11.315], [9.859, 5.799, 9.782], [2.338, 2.895, 5.906], [7.816, 0.657, 11.582], [3.502, 6.8, 9.917], [6.211, 4.54, 10.041], [3.351, 7.867, 7.502], [0.69, 3.065, 5.774], [9.98, 10.101, 7.277], [4.397, 5.188, 6.017], [4.781, 10.102, 9.661], [5.898, 9.13, 9.027], [0.862, 3.322, 14.492], [5.934, 4.643, 5.814], [2.359, 10.478, 5.751], [3.961, 5.355, 7.585], [3.424, 9.337, 5.329], [2.252, 0.192, 7.383], [2.692, 1.472, 5.156], [4.458, 0.77, 8.591], [8.807, 7.499, 6.476], [10.143, 7.243, 7.339], [4.354, 6.725, 5.402], [0.127, 8.195, 9.738], [8.778, 3.614, 10.137], [6.879, 2.118, 9.49], [9.003, 0.622, 8.059], [7.481, 0.161, 7.629], [1.804, 8.074, 11.681], [3.94, 4.956, 23.436], [5.09, 3.205, 23.86], [0.149, 8.088, 19.165], [5.07, 6.107, 18.902], [3.715, 5.249, 15.679], [5.419, 8.472, 16.701], [10.34, 3.214, 23.864], [1.296, 9.912, 20.22], [2.132, 8.531, 18.228], [1.526, 3.22, 20.195], [2.648, 3.212, 23.811], [3.554, 6.843, 19.968], [5.411, 4.956, 22.046], [6.698, 5.108, 18.134], [6.604, 6.642, 20.203], [5.41, 8.458, 22.044], [10.337, 10.213, 23.859], [3.343, 8.898, 19.754], [7.895, 10.212, 23.81], [7.937, 8.462, 21.852], [5.411, 1.459, 22.041], [9.523, 2.842, 16.087], [2.646, 10.209, 23.807], [7.575, 1.481, 14.42], [9.975, 1.549, 19.224], [2.69, 1.464, 21.852], [1.431, 1.324, 17.521], [2.688, 8.463, 21.847], [5.201, 8.455, 18.826], [5.087, 10.208, 23.857], [5.085, 6.706, 23.859], [8.795, 10.394, 16.186], [7.466, 8.464, 19.393], [1.276, 10.214, 22.334], [1.647, 1.309, 19.55], [7.939, 4.96, 21.855], [10.336, 6.71, 23.86], [5.426, 10.428, 17.098], [7.894, 6.715, 23.81], [6.856, 10.285, 20.174], [6.529, 3.208, 22.335], [8.029, 1.387, 19.746], [1.279, 3.215, 22.336], [3.176, 3.373, 16.107], [3.694, 8.773, 15.503], [7.94, 1.464, 21.853], [3.45, 0.469, 19.118], [7.897, 3.212, 23.811], [2.333, 5.05, 19.664], [3.938, 8.457, 23.433], [9.188, 8.461, 23.438], [8.106, 5.112, 19.579], [6.525, 6.708, 22.335], [9.192, 4.96, 23.439], [2.644, 6.713, 23.803], [3.943, 1.458, 23.435], [1.074, 6.665, 20.24], [9.9, 1.262, 17.192], [6.527, 10.209, 22.334], [0.16, 8.463, 22.048], [1.829, 5.092, 17.798], [4.142, 4.41, 19.122], [8.972, 6.996, 19.59], [9.208, 4.56, 18.039], [9.192, 1.463, 23.439], [1.914, 8.044, 16.239], [0.162, 1.467, 22.048], [2.689, 4.958, 21.85], [1.274, 6.712, 22.331], [9.174, 9.495, 18.954], [0.593, 9.095, 15.383], [0.16, 4.962, 22.046], [7.439, 3.745, 16.641], [5.835, 2.282, 16.263], [3.447, 1.088, 14.69], [4.465, 9.751, 13.717], [7.326, 8.068, 17.327], [9.215, 2.85, 13.765], [9.152, 8.235, 15.838], [3.512, 4.369, 13.825], [2.411, 2.249, 12.329], [0.281, 4.932, 16.432], [4.29, 8.211, 12.252], [4.348, 6.68, 17.091], [9.71, 6.243, 14.71], [2.611, 2.795, 14.16], [2.043, 6.246, 15.374], [7.62, 6.568, 13.256], [0.035, 7.305, 17.269], [6.955, 0.676, 15.941], [3.829, 1.434, 16.978], [6.324, 9.502, 14.972], [7.806, 1.589, 17.708], [7.296, 3.196, 20.112]]}, "structure_after_r2SCAN": {"cell_angstrom": [10.5, 10.5, 29.0], "elements": "O O O O O Si Si Si Si O Si Si O O O O O O O O Si Si O O Si Si O O O O Si O O Si Si O O Si O O Si Si Si Si O Si O O O O O O Si Si O O O Si O O O O O Si O O O O O Si O O Hf O Hf Hf Hf Hf O O O O O O O O O O O Hf O O O O O O O O O O O O O O Hf Hf Hf O O O O O Hf Hf Hf O O O O O Hf Hf Hf Hf Hf Hf O Hf O Hf Hf O O O O O Hf Hf O O Hf O O O Sm O O Sm O Sm Sm O O Sm O O O Ta O O O Ta Sm O O O", "tags": "0110100111100100111001010110001111000011111110111000011100000000001110012211112111212112212221211212122112122121212112121221222211221111212221121111111111111111111111", "positions_angstrom": [[1.5, 6.109, 8.471], [10.17, 1.896, 11.883], [10.106, 9.797, 11.726], [9.453, 1.032, 5.144], [7.345, 4.24, 14.126], [4.208, 8.184, 6.149], [9.647, 2.476, 5.939], [9.152, 6.168, 13.065], [0.238, 8.366, 11.352], [3.434, 9.383, 10.078], [7.331, 3.665, 9.272], [3.072, 6.487, 8.337], [7.533, 4.379, 7.84], [9.496, 4.782, 12.212], [8.498, 3.562, 5.525], [2.8, 2.696, 7.463], [2.254, 1.717, 9.728], [0.994, 3.907, 10.606], [9.916, 7.333, 12.274], [9.347, 2.106, 7.502], [7.524, 4.675, 6.254], [9.966, 4.439, 10.645], [7.769, 8.031, 7.582], [3.68, 3.828, 10.671], [6.704, 9.218, 7.612], [0.111, 6.829, 8.816], [5.528, 5.945, 14.856], [3.265, 4.152, 5.378], [8.193, 6.123, 5.869], [9.105, 8.671, 5.342], [2.301, 2.934, 10.815], [5.862, 2.706, 11.804], [9.367, 0.554, 9.594], [6.537, 1.503, 10.959], [9.963, 10.041, 5.655], [0.976, 9.902, 5.136], [5.645, 8.907, 6.427], [2.952, 1.328, 8.327], [5.436, 0.299, 10.993], [5.478, 5.212, 12.311], [6.427, 5.479, 13.591], [3.293, 8.018, 10.989], [9.45, 0.678, 11.19], [5.196, 4.096, 11.203], [9.803, 5.74, 9.693], [2.338, 2.895, 5.906], [7.863, 0.894, 11.662], [3.496, 6.798, 9.905], [6.148, 4.529, 9.951], [3.351, 7.867, 7.502], [0.69, 3.065, 5.774], [9.98, 10.101, 7.277], [4.397, 5.188, 6.017], [4.798, 10.099, 9.658], [5.902, 9.117, 9.022], [0.703, 3.259, 14.305], [5.934, 4.643, 5.814], [2.359, 10.478, 5.751], [3.961, 5.355, 7.585], [3.424, 9.337, 5.329], [2.252, 0.192, 7.383], [2.692, 1.472, 5.156], [4.458, 0.77, 8.591], [8.807, 7.499, 6.476], [10.143, 7.243, 7.339], [4.354, 6.725, 5.402], [0.101, 8.144, 9.747], [8.73, 3.546, 10.099], [6.831, 2.098, 9.455], [9.003, 0.622, 8.059], [7.481, 0.161, 7.629], [1.803, 8.126, 11.659], [3.734, 4.906, 23.327], [4.884, 3.155, 23.752], [-0.044, 8.028, 19.006], [4.887, 6.022, 18.806], [3.585, 5.294, 15.469], [5.228, 8.402, 16.619], [10.133, 3.164, 23.756], [1.064, 9.83, 20.108], [1.952, 8.486, 18.092], [1.317, 3.188, 20.082], [2.441, 3.162, 23.703], [3.382, 6.773, 19.87], [5.204, 4.906, 21.938], [6.564, 5.119, 18.041], [6.408, 6.602, 20.107], [5.203, 8.408, 21.935], [10.13, 10.164, 23.751], [3.128, 8.826, 19.647], [7.688, 10.162, 23.701], [7.73, 8.412, 21.744], [5.204, 1.409, 21.933], [9.348, 2.731, 15.952], [2.439, 10.159, 23.698], [7.166, 1.424, 14.33], [9.752, 1.495, 19.176], [2.483, 1.414, 21.743], [1.21, 1.333, 17.48], [2.481, 8.413, 21.739], [4.988, 8.416, 18.706], [4.881, 10.158, 23.748], [4.878, 6.656, 23.75], [8.618, 10.414, 16.032], [7.283, 8.416, 19.3], [1.069, 10.164, 22.225], [1.396, 1.253, 19.509], [7.732, 4.91, 21.746], [10.129, 6.661, 23.752], [5.201, 10.404, 16.957], [7.687, 6.665, 23.701], [6.655, 10.239, 20.06], [6.322, 3.158, 22.226], [7.804, 1.357, 19.657], [1.072, 3.165, 22.227], [2.883, 3.495, 15.997], [3.53, 8.704, 15.41], [7.733, 1.414, 21.745], [3.215, 0.406, 19.09], [7.691, 3.162, 23.703], [2.154, 5.019, 19.571], [3.731, 8.407, 23.324], [8.982, 8.411, 23.329], [7.944, 5.059, 19.485], [6.318, 6.658, 22.227], [8.985, 4.911, 23.33], [2.437, 6.663, 23.694], [3.737, 1.408, 23.327], [0.894, 6.652, 20.132], [9.698, 1.2, 17.141], [6.32, 10.16, 22.226], [-0.047, 8.413, 21.939], [1.69, 5.256, 17.728], [3.953, 4.318, 18.996], [8.789, 6.949, 19.469], [9.076, 4.447, 18.001], [8.985, 1.413, 23.33], [1.695, 8.023, 16.105], [-0.045, 1.417, 21.94], [2.482, 4.908, 21.741], [1.067, 6.662, 22.223], [8.989, 9.451, 18.803], [0.409, 9.081, 15.21], [-0.047, 4.912, 21.937], [7.268, 3.791, 16.451], [5.644, 2.302, 16.26], [3.262, 1.116, 14.7], [4.399, 9.806, 13.656], [7.139, 8.036, 17.256], [8.992, 2.678, 13.602], [8.87, 8.201, 15.623], [3.461, 4.311, 13.685], [2.424, 2.201, 12.241], [0.196, 4.797, 16.28], [4.309, 8.165, 12.205], [4.245, 6.572, 16.973], [9.548, 6.08, 14.622], [2.477, 2.778, 14.078], [1.918, 6.257, 15.18], [7.561, 6.58, 13.086], [-0.157, 7.289, 17.099], [6.75, 0.646, 15.93], [3.646, 1.551, 17.045], [6.247, 9.374, 14.962], [7.618, 1.535, 17.613], [7.056, 3.154, 20.012]]}, "notes_on_the_results": {"known_limit": "Where our DFT code holds a lanthanide's 4f shell in the core, it uses pslibrary's PAW files with an added f projector. That projector was set by agreement with VASP, so a repeat in VASP isn't wholly independent. "}, "run_times": ["melt and quench of 2 cells with the learned potential PET-MAD, 64 runs (166 atoms): 3,091 to 5,809 s each on 4 vCPUs (AMD EPYC, Intel Xeon).", "r²SCAN relaxation in our DFT code, 128 runs (166 atoms): 147 to 1,119 s each on 16 vCPUs (AMD EPYC, Intel Xeon).", "HSE06 single point in our DFT code, 4 runs (166 atoms): 480 to 665 s each on 16 vCPUs (AMD EPYC)."]}